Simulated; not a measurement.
{"material": "amorphous Al₇₈Ta₁₄Zr₈ oxide", "nominal_atomic_percent": {"Al": 29.1, "O": 62.69, "Ta": 5.22, "Zr": 2.99}, "how_its_cells_were_made": "The learned potential PET-MAD-S 1.6 cooled 6 melts of about 99 atoms (starting temperature 3000 to 3500 K) at 65 to 78 K/ps, with its pressure corrected to DFT's, to 45% of their starting temperature, and then to 300 K in a few ps. VASP, in r²SCAN+rVV10 without spin, then relaxed each glass's atoms and volume at 0 K. Springs kept the hot anions from pairing. So fast a quench leaves more disorder than a real glass has, and the composition may really crystallise or unmix.", "cell": "Number 1 of 6. One cell's values scatter about the glass's.", "atoms_in_the_cell": {"Al": 29, "O": 62, "Ta": 5, "Zr": 3}, "structure": {"method": "A learned potential's quench, last relaxed in r²SCAN+rVV10 by our DFT code.", "cubic_cell_side_angstrom": 10.433, "positions_angstrom": {"Al": [[4.81, 5.27, 6.54], [0.61, 5.31, 7.88], [6.79, 5.9, 10.41], [9.87, 10.04, 9.44], [6.53, 0.14, 5.12], [10.21, 1.22, 2.18], [9.09, 9.93, 4.0], [10.41, 5.88, 0.1], [3.66, 1.99, 9.11], [1.76, 9.32, 4.75], [3.06, 7.1, 7.07], [6.2, 4.63, 3.45], [6.57, 3.79, 8.81], [4.47, 7.8, 4.92], [6.66, 8.19, 6.68], [8.49, 6.58, 7.95], [1.03, 2.56, 7.38], [4.92, 3.35, 1.08], [9.7, 10.27, 6.6], [9.59, 2.58, 5.05], [9.3, 8.36, 1.47], [6.58, 3.27, 5.69], [3.1, 5.01, 9.61], [7.31, 1.72, 2.44], [1.1, 8.1, 8.63], [3.81, 6.04, 2.2], [7.05, 8.54, 10.04], [1.06, 6.97, 2.98], [3.99, 7.64, 9.98]], "O": [[6.88, 3.05, 3.43], [7.38, 5.93, 3.6], [3.91, 0.05, 2.49], [5.69, 7.24, 9.96], [0.01, 3.43, 8.56], [6.02, 8.73, 4.73], [9.54, 5.47, 7.0], [8.58, 0.26, 8.19], [8.77, 1.98, 1.42], [6.01, 4.13, 7.21], [1.84, 8.54, 3.09], [9.61, 4.39, 0.52], [0.09, 6.98, 1.51], [7.48, 8.04, 8.32], [2.25, 0.52, 4.6], [6.29, 9.05, 1.38], [5.42, 4.49, 4.99], [3.0, 8.41, 5.66], [7.86, 6.98, 6.16], [2.78, 3.23, 4.59], [3.44, 6.19, 0.47], [6.11, 10.08, 9.59], [3.66, 3.46, 10.14], [8.66, 8.3, 3.2], [7.6, 5.37, 8.93], [3.88, 2.73, 2.32], [3.7, 8.83, 0.75], [8.22, 9.94, 5.62], [5.41, 2.08, 8.66], [5.99, 9.87, 6.92], [3.79, 5.55, 8.08], [5.13, 7.11, 6.5], [5.14, 4.91, 2.11], [2.99, 8.07, 8.62], [6.12, 4.24, 0.03], [3.25, 5.85, 5.62], [10.27, 1.64, 6.42], [0.38, 6.42, 4.49], [3.56, 0.72, 10.3], [2.48, 1.91, 7.91], [7.33, 0.24, 3.41], [10.4, 1.19, 10.08], [6.9, 1.66, 6.3], [5.95, 1.69, 1.21], [7.79, 2.53, 9.03], [9.95, 6.88, 9.13], [4.66, 7.18, 3.27], [8.28, 3.73, 5.46], [7.76, 7.02, 0.97], [8.68, 9.21, 0.04], [5.07, 1.16, 4.67], [1.33, 6.87, 7.33], [2.28, 5.65, 2.98], [0.19, 9.44, 7.89], [1.39, 5.31, 9.57], [0.07, 9.47, 5.13], [0.08, 3.94, 4.42], [1.52, 1.3, 2.0], [1.44, 4.2, 6.7], [0.94, 9.06, 10.22], [10.15, 9.87, 2.13], [9.59, 1.33, 3.83]], "Ta": [[3.53, 1.58, 3.75], [6.74, 0.77, 8.07], [4.98, 10.43, 0.91], [1.82, 4.73, 4.84], [9.39, 2.78, 10.0]], "Zr": [[8.98, 5.66, 5.07], [1.94, 9.89, 1.39], [6.74, 7.83, 2.93]]}}, "density": {"method": "The volume that VASP's r²SCAN+rVV10 gave after the learned potential's quench.", "known_error": "It was 4% from the measured density (root mean square) in 45 oxide glasses and dense films.", "g_per_cm3": 4.32}, "thermal_conductivity": {"method": "Calculated by the harmonic theory of Allen and Feldman, in r²SCAN+rVV10 without spin, by our plane-wave PAW DFT code. That relaxed the cell's atoms again at its volume, to 0.003 eV/Å, and found its force constants by perturbation theory, at 500 eV and Γ. They were interpolated to 4×4×4 wavevectors, with the long-ranged forces of the Born charges. A mode's diffusivity sums its couplings to the others by the heat flux, and we gave that sum's delta function a Gaussian's standard deviation of 1.4 meV, which is four spacings of the lower half of the modes. The modes have Bose–Einstein statistics, and the structure is frozen at every temperature. Anharmonicity, the long free paths of sound waves, any electrons' heat and a film's interfaces are left out.", "known_error": "It usually reads low, and it failed its check on films. For about 55 bulk oxide glasses at room temperature, it gave a median 0.8 of the measured value, and 0.65 to 1.1 for eight in ten. About a quarter of those were measured as diffusivities, which we multiplied by our own heat capacities. For 19 oxide and nitride films the median was 0.8 too, but that range was 0.5 to 1.6, and it predicted the changes between one laboratory's films no better than assuming none. In–Zn and In–Ga–Zn oxides read 0.45 to 0.75, and no oxide of Hf or Zr could be checked. Other temperatures are nearly unchecked, and the cold values can be much lower still, as Si₃N₄'s was at 100 K.", "at_300_k_w_per_m_k": 1.19, "along_x_y_and_z_at_300_k_w_per_m_k": [1.2, 1.13, 1.25], "by_temperature_w_per_m_k": {"100 K": 0.484, "150 K": 0.743, "200 K": 0.941, "250 K": 1.09, "300 K": 1.19, "400 K": 1.33, "500 K": 1.41, "600 K": 1.46}}, "dielectric_response": {"method": "Perturbation theory in r²SCAN+rVV10 by our DFT code, on a shifted 2×2×2 mesh, with the ions' part from the harmonic modes at Γ. One soft mode can dominate that part in a cell.", "known_error": "These weren't themselves checked against measurements. In 356 oxide cells both constants were a median 2% above those of a method in VASP, whose static constant erred by about 25% against measured oxides. That one was 1.6 to 1.8 times too high for five of nine films with much La or Zr, and only 0.4 to 0.6 of the four highest measured constants, those of Nb₂O₅, SrTa₂O₆, LaLuO₃ and a bismuth borate.", "electronic_dielectric_constant": 3.22, "static_dielectric_constant": 13.8, "mean_born_charges_e": {"Al": 2.9, "O": -2.03, "Ta": 5.51, "Zr": 4.72}}, "run_times": ["r²SCAN+rVV10 relaxation, perturbation theory with a field and Allen–Feldman sums in our DFT code (99 atoms): 428 s on 16 vCPUs (AMD EPYC)."]}